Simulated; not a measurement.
{"formula": "CaTmCuSe2S", "space_group": "Cmcm", "property": "refractive index and optical absorption", "method": {"name": "r²SCAN by independent particles, moved to HSE06's gap, without excitons, local fields, phonons or spin–orbit coupling", "program": "our DFT code", "known_error": "We have no test with 4f electrons held in the core, and in our tests on 54 other crystals with direct gaps over 1.2 eV, it missed the refractive index measured below the gap by 3% on average."}, "notes": ["The 4f electrons of Tm are held in the core, so every transition from or to them is missing, and the real crystal can absorb light below these onsets.", "The onsets share the error of HSE06's gap. In our tests on 80 compounds of Cu or Ag, HSE06 missed the measured gap by 0.35 eV on average, and was usually too narrow.", "Coordinates of k are in the reciprocal axes of the conventional cell.", "The remaining notes are on the crystal's structure and ground state.", "Tm is calculated as trivalent, with its 4f electrons held in the core, so their moment and levels are left out. Its PAW file is pslibrary's, regenerated with an added f projector that was set by agreement with VASP.", "Tm's empty 4f level may really lie below the conduction band, and narrow the gap.", "r²SCAN puts Cu's and Ag's filled d levels too high, so such a compound's gap is typically 0.6 to 1.1 eV too narrow, and can close."], "structure": {"cell": {"a": 3.926, "b": 12.983, "c": 10.146}, "sites": [["Ca", "4c", 0, 0.258, 0.25], ["Tm", "4a", 0, 0, 0], ["Cu", "4c", 0, 0.521, 0.25], ["Se", "8f", 0, 0.356, 0.5685], ["S", "4c", 0, 0.9206, 0.25]], "relaxed_in": "r²SCAN", "starting_structure": "a calculated one from the Open Quantum Materials Database"}, "values": {"refractive_index_at_long_wavelengths": 2.59, "electronic_permittivity": 6.73, "refractive_index_at_589_nm": 2.79, "refractive_index_at_589_nm_by_polarisation": {"along a": 2.82, "along b": 2.78, "along c": 2.77}, "birefringence_at_long_wavelengths": 0.041, "birefringence_at_589_nm": 0.047, "abbe_number": null, "onset_of_direct_absorption_at_1_per_μm_eV": 2.69, "onset_above_band_gap_eV": 0.8, "onset_of_direct_absorption_at_10_per_μm_eV": 3.61, "direct_absorption_at_589_nm_per_μm": 0, "efficiency_of_an_ideal_solar_cell_0.5_μm_thick_by_direct_absorption_percent": 7.9}, "ground_state": {"method": "r²SCAN", "program": "our DFT code", "energy_above_hull_meV_per_atom": 0, "magnetic_order_without_4f_moments": "none"}, "notes_on_the_results": {"notes": ["Every transition is moved up by 0.62 eV, which makes the least direct gap 2.31 eV, as in HSE06. The band gap in HSE06 is 1.90 eV, and without phonons nothing is absorbed between the two.", "The transition across r²SCAN's least direct gap, at the zone-boundary point k = (0, 1, 0), is forbidden or nearly so: its Kane energy 2|p|²/m is under 0.01 eV. The first transition at that point whose mean Kane energy is 1 eV or more lies 1.53 eV higher.", "Direct absorption that is under 1 per μm, but can still matter in a thick piece, begins at the least direct gap of 2.31 eV.", "Some polarisation reaches 1 per μm at 2.55 eV, and at 2.89 eV all of them do, a spread of 0.35 eV. By axis, it is first reached at 2.55 eV along a, 2.69 eV along b and 2.89 eV along c.", "Up to 9 eV, the mean ε₂, smoothed by 0.1 eV, has peaks of 11 at 4.5 eV and 7.8 at 6.3 eV.", "The mean index rises by 0.1939 from 656 to 486 nm, for an Abbe number of 9.2, which doesn't count, since the crystal absorbs at or near those wavelengths.", "Sunlight (AM1.5G) offers 17.0 mA/cm² above the band gap of 1.90 eV, of which a film 500 nm thick on a mirror, with no reflection at its front, absorbs 5.5 by direct transitions. With only the radiative loss of a perfect absorber with that gap, a film's efficiency would be 7.9%. With so indirect a gap a real film also absorbs with a phonon's help, as silicon does, and could be far more efficient."]}, "run_times": {"this_property": ["Our DFT code, HSE06 single point with band energies (12 atoms, 81 k-points, bands at 4 k-points): 1.9 min on 16 vCPUs (AMD EPYC).", "Our DFT code, r²SCAN single point with independent-particle optics (12 atoms, 80 k-points, 40-point k-mesh for the optics, 148 bands, k·p interpolation between the k-points): 2.0 min on 4 vCPUs (Intel Xeon).", "Our DFT code, r²SCAN single point with independent-particle optics (12 atoms, 80 k-points, 1 k-point for the optics, 41 empty bands): 35 s on 4 vCPUs (Intel Xeon).", "Together these used 41 vCPU-minutes."]}}